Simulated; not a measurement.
{"formula": "Ba3Pt7Cu2", "space_group": "R-3m", "property": "optical response and colour of a metal", "method": {"name": "r²SCAN", "program": "dft", "known_error": "In our tests on 21 metals, its reflectance near 633 nm missed the measured one by 4 percentage points in the median, but by 19 to 28 in copper, TiN and AuAl₂, and in an earlier test by 38 in VN."}, "notes": ["The spectrum is that of independent particles, without local fields or spin–orbit coupling. The free electrons' damping isn't calculated, but taken as 0.1 eV. The transitions between bands are smeared by 0.1 eV, and their lifetimes, which would smooth peaks and dips, are left out.", "A reflectance is a flat surface's at normal incidence, and the colour is that of its mirror reflection in daylight. They and ε are means over polarisations. The film is free-standing and has that mean ε, and the sunlight is AM1.5G. The sphere is far smaller than the wavelength, and a value for a range is a mean over photon energy.", "The lowest plasmon is taken as the first energy at which ε₁ rises through zero with an ε₂ under 2, or under 5 if that zero is sharp. The strongest peak of energy loss can lie far higher. Over 8 eV ε₁ often grazes zero, so the plasmon can be many eV wide, and another zero could have counted. Its energy hasn't been tested against measurement."], "structure": {"cell": {"a": 5.578, "c": 26.3}, "sites": [["Ba", "3a", 0, 0, 0], ["Ba", "6c", 0, 0, 0.1405], ["Pt", "3b", 0, 0, 0.5], ["Pt", "18h", 0.1668, 0.8332, 0.4112], ["Cu", "6c", 0, 0, 0.3328]], "relaxed_in": "r²SCAN", "starting_structure": "a calculated one from the Alexandria database"}, "values": {"unscreened_plasma_energy_of_free_electrons_eV": 2.76, "least_unscreened_plasma_energy_over_polarisations_eV": 1.86, "polarisation_of_plasmon_and_onset": "across c", "lowest_plasmon_eV": 11.73, "interband_onset_eV": null, "reflectance_percent": {"450 nm": 52, "550 nm": 56, "633 nm": 60, "650 nm": 60}, "permittivity_at_633_nm": {"ε1": -2.3, "ε2": 28}, "interband_ε2": {"0.5 eV": 27, "0.75 eV": 19, "1 eV": 18, "1.25 eV": 21, "1.5 eV": 33, "2 eV": 26, "3 eV": 11, "5 eV": 6.5}, "plasmonic_quality_−ε1/ε2_at_633_nm": 0.08, "colour_CIELAB": {"L*": 80, "a*": 1, "b*": 4, "C*": 4}, "sunlight_absorbed_by_an_opaque_piece_percent": 45, "daylight_through_a_10_nm_film_percent": 21, "width_of_hyperbolic_range_eV": 0.0, "absorption_of_a_small_sphere_in_water_um2_per_um3": {"400 to 700 nm": 16, "700 to 1350 nm": 3.3}, "mean_interband_ε2_from_800_to_2500_nm": 22}, "ground_state": {"method": "r²SCAN", "program": "dft", "energy_above_hull_meV_per_atom": 9, "magnetic_order": "none"}, "notes_on_the_results": {"notes": ["The free electrons' plasma energy is 2.76 eV (3.1 across c and 1.9 along c). The plasmon is given for light polarised across c, where the crystal conducts best. That polarisation's ε₁ first rises through zero at 0.71 eV, but with an ε₂ of 18 that is too damped to count as a plasmon. The lowest zero that is sharp, or has little loss, is the plasmon at 11.73 eV.", "Up to 8 eV, the mean ε₂ of the transitions between bands has a local peak of 36 at 1.7 eV. For light polarised across c, the ε₂ of the transitions between bands is already over 1 at 0.3 eV, the lowest energy that is looked at, so no onset is given. A clear window, in which it stays under 1 just above the plasmon, is looked for only where the plasmon lies under 5 eV.", "At 633 nm, depending on the polarisation, it reflects 58% across c and 64% along c, a contrast of 5 points by the unrounded values.", "The absorption of a small sphere of it in water has no strong, clear peak between 0.5 and 5 eV, but rises to 68 μm² per μm³ by 5 eV. The sphere's plasmon needs ε₁ near −3.5 and a small ε₂.", "From 6.94 eV to 7.71 eV, ε₁ is negative for one polarisation and positive for another, and that is the widest of several such stretches. But to count as hyperbolic it has to be larger in size than ε₂ in both, and no such range is 0.05 eV wide. Within that stretch it comes nearest at 7.44 eV, where ε is −0.25 + 4.5i across c and 0.23 + 3.9i along c."]}, "run_times": {"this_property": ["r²SCAN single point with independent-particle optics (12 atoms, 256 k-points, 217 bands, k·p interpolation between the k-points): 2.2 min on 4 vCPUs (AMD EPYC)."]}}